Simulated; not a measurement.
{"formula": "LaCu3Ni4O12", "space_group": "Im-3", "property": "electric field gradients and quadrupole couplings", "method": {"name": "r²SCAN+U (U = 3 eV on Cu and 2.4 eV on Ni)", "program": "our DFT code", "known_error": "In our tests on 74 crystals, none a known magnet or with a U, 83 quadrupole couplings lay typically 10% from the measured ones, but small ones can be far off, and in four salts with nearly degenerate d orbitals Fe's Mössbauer splittings were mostly 1.6 to 3 times too large."}, "notes": ["The gradients are for atoms at rest. Vzz is the tensor's principal value of largest size. A coupling is the size of eQVzz/h, for the isotope's tabulated quadrupole moment Q (Stone, IAEA, INDC(NDS)-0833, 2021).", "The gradient at Ni is less sure than the known error says. In our repeats of gradients over 0.3 × 10²¹ V/m² that passed our other checks, our DFT code's and VASP's sizes differed by over a quarter at 17 of 48 sites of Ni and 12 of 44 of Ir, against 4% of all others.", "The gradients are those of the magnetic state, whose order, uneven filling of the orbitals or slight distortion can give a site a gradient or an asymmetry that the structure's symmetry forbids. Where it makes a site's atoms differ, the largest is given. An NQR line leaves out the hyperfine field of that order, which would split it.", "The remaining notes are on the crystal's structure and ground state.", "r²SCAN+U can choose the wrong magnetic order, or give one to a crystal that really has none."], "caution": "Some of these results are doubtful; see the notes after them.", "structure": {"cell": {"a": 7.254}, "sites": [["La", "2a", 0, 0, 0], ["Cu", "6b", 0, 0.5, 0.5], ["Ni", "8c", 0.25, 0.25, 0.25], ["O", "24g", 0, 0.1744, 0.3119]], "relaxed_in": "r²SCAN+U (U = 3 eV on Cu and 2.4 eV on Ni)", "starting_structure": "a calculated one from the Alexandria database"}, "values": {"sites": {"La": {"Vzz_1e21_V_per_m2": 0.0}, "Cu": {"Vzz_1e21_V_per_m2": -12.9, "asymmetry": 0.15, "Vzz_axis": "along ⟨100⟩", "isotope": "63Cu", "quadrupole_coupling_size_MHz": 68.7, "highest_NQR_line_MHz": 34.5}, "Ni": {"Vzz_1e21_V_per_m2": -1.33, "asymmetry": 0.0, "isotope": "61Ni", "quadrupole_coupling_size_MHz": 5.21, "highest_NQR_line_MHz": 2.6}, "O": {"Vzz_1e21_V_per_m2": -14.2, "asymmetry": 0.11, "isotope": "17O", "quadrupole_coupling_size_MHz": 8.82, "highest_NQR_line_MHz": 2.64}}}, "ground_state": {"method": "r²SCAN+U", "program": "our DFT code", "energy_above_hull_meV_per_atom": 25, "magnetic_order": "ferromagnetic"}, "notes_on_the_results": {"notes": ["Among the atoms of Cu, Vzz lies along 3 different directions.", "By Löwdin's projections, Cu's d orbitals hold 9.19 electrons, and dxy + dx²−y² − (dxz + dyz)/2 − dz² is −0.68, with z along the axis of Vzz. These counts move charge from anions to cations, so they compare only between sites with like neighbours, and to about 0.03 electron. A positive imbalance makes Vzz more positive, but uneven p orbitals, which aren't counted, often outweigh it.", "At Ni and O, a coarser mesh of k-points may change the gradient by up to a quarter, or by 0.04 × 10²¹ V/m² where it is small.", "The remaining notes are on the crystal's structure and ground state.", "The Ni ions lie on a symmetry axis and, by a rough count from the net moment, may have their d level partly filled, and no run started from a Jahn–Teller distortion that alternates from ion to ion. So r²SCAN+U could have missed a gap that needs such a distortion, or an order of the orbitals or charges.", "The electrons with a U may settle in several states, and this is the lowest that a search found in this cell.", "The crystal comes out as a metal with its U, which suits insulators: a U favours moments, and an order of charges or orbitals that would open a gap can be missed."]}, "run_times": {"this_property": ["Our DFT code, r²SCAN+U single point with electric field gradients, 2 runs (20 atoms, spin-polarised): 24 s (8×8×8 k-mesh) and 42 s (10×10×10 k-mesh) on 16 vCPUs (AMD EPYC).", "Our DFT code, r²SCAN+U single point (20 atoms, 8×8×8 k-mesh, spin-polarised): 30 s on 16 vCPUs (AMD EPYC).", "Together these used 26 vCPU-minutes."]}}